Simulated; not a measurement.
{"formula": "Y6CuSb2", "space_group": "P-62m", "property": "a calculation that gave no result", "of": {"calculation": "magnetocrystalline anisotropy", "settings": {"functional": "r2SCAN", "self-consistent": false}}, "method": {"name": "magnetocrystalline anisotropy, for the crystal as relaxed in r²SCAN+rVV10", "program": "dft"}, "notes": ["The remaining notes are on the crystal's structure and ground state.", "r²SCAN+rVV10 can give a metal moments that are too large, or that the real one lacks, and can choose the wrong order."], "structure": {"cell": {"a": 8.262, "c": 4.138}, "sites": [["Y", "3f", 0.4084, 0, 0], ["Y", "3g", 0.7591, 0, 0.5], ["Cu", "1a", 0, 0, 0], ["Sb", "2d", "1/3", "2/3", 0.5]], "relaxed_in": "r²SCAN+rVV10", "starting_structure": "a calculated one from the Alexandria database"}, "ground_state": {"method": "r²SCAN+rVV10", "program": "dft", "energy_above_hull_meV_per_atom": 0, "magnetic_order": "ferromagnetic"}, "notes_on_the_results": {"notes": ["The anisotropy is not settled, since the spins' response to spin–orbit coupling could not be solved."]}, "run_times": {"this_calculation": ["r²SCAN single point with force-theorem magnetic anisotropy, stopped by an error (9 atoms, 225 k-points, spin-polarised): 49 s on 16 vCPUs (AMD EPYC)."]}}